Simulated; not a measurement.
{"formula": "LaCo3Cr4O12", "space_group": "Im-3", "property": "magnetic ordering temperature, exchange couplings and magnons", "method": {"name": "r²SCAN+U (U = 2.3 eV on Co and 1 eV on Cr) fit to collinear orders' energies, with a classical Monte Carlo", "program": "The DFT code and UppASD 6.0.2", "known_error": "On oxides and fluorides with a U it was mostly too low, and came within a quarter of the measured ordering temperature for 7 of 9 in our first test but only 1 of 11 in a second, where it gave 0.1 to 2 times the measured one, and it was far too high for a ferromagnetic iodide."}, "notes": ["The couplings are from the energies of collinear orders, with the relaxed crystal held. 23 runs were made, in cells of up to 40 atoms. The k-meshes have 27 to 64 points.", "The Curie–Weiss temperature is much rougher than an ordering temperature, and can have the wrong sign where couplings compete.", "A coupling's neighbours are the number of such pairs that an atom of its first site has, on average.", "With a U the couplings and magnons may still be too strong. Classical spins order too low, which can hide that in the temperature.", "The remaining notes are on the crystal's structure and ground state.", "In our tests on oxides, the gap in r²SCAN with a U missed measured ones by 0.5 eV on average, and was about as often too wide as too narrow.", "r²SCAN+U can choose the wrong magnetic order, or give one to a crystal that really has none."], "caution": "Some of these results are doubtful; see the notes after them.", "structure": {"cell": {"a": 7.349}, "sites": [["La", "2a", 0, 0, 0], ["Co", "6b", 0, 0.5, 0.5], ["Cr", "8c", 0.25, 0.25, 0.25], ["O", "24g", 0, 0.1746, 0.312]], "relaxed_in": "r²SCAN+U (U = 2.3 eV on Co and 1 eV on Cr)", "starting_structure": "a calculated one from the Alexandria database"}, "values": {"neel_temperature_K": 137, "mean_field_temperature_K": 195, "curie_weiss_temperature_K": -110, "model_keeps_the_order": true, "magnon_bandwidth_meV": 35, "fastest_magnon_speed_km_per_s": 12, "mean_spins_with_what_they_induce_μB": {"Co": 2.0, "Cr": 3.0}, "chief_couplings": [{"pair": "Co–Cr", "distance_Å": 3.18, "neighbours": 8, "spins": "half opposed", "J_meV": 3.8}, {"pair": "Co–Co", "distance_Å": 3.67, "neighbours": 4, "spins": "opposed", "J_meV": -5.1}, {"pair": "Co–Co", "distance_Å": 5.2, "neighbours": 8, "spins": "parallel", "J_meV": -0.23}, {"pair": "Cr–Cr", "distance_Å": 3.67, "neighbours": 6, "spins": "opposed", "J_meV": -8.6}, {"pair": "Cr–Cr", "distance_Å": 5.2, "neighbours": 6, "spins": "parallel", "J_meV": -0.5}, {"pair": "Cr–Cr", "distance_Å": 5.2, "neighbours": 6, "spins": "parallel", "J_meV": -0.32}, {"pair": "Cr–Cr", "distance_Å": 6.36, "neighbours": 6, "spins": "opposed", "J_meV": -0.7}]}, "ground_state": {"method": "r²SCAN+U", "program": "dft", "energy_above_hull_meV_per_atom": 62, "magnetic_order": "antiferromagnetic"}, "notes_on_the_results": {"notes": ["They are fitted to E = −Σ J e·e over pairs of unit vectors, so a positive J favours parallel spins. There are 16 couplings, out to 7.3 Å, which take in those of longer bonds. Of the couplings, 9 are too small to tell from none, and taken as none. The fit misses the energies by 0.38 meV per spin, where those energies span 53 meV per spin. With only 7 of the couplings it misses by 0.83, so the others may be standing in for something else, and the results are rough.", "All of one atom's couplings add up to: Co +18.6, Cr +50.4 meV. In such a sum each counts as positive where it favours this order. In the model, parallel spins lie 28 meV per spin above this order, with the structure held.", "In the model this order is stable against every small turn, so no spiral, canting or other order lies lower.", "Couplings that oppose this order cancel 31% of those that favour it. The Monte Carlo's figure is sensitive to errors in that share.", "The magnons are from linear spin-wave theory without anisotropy. The lowest branch's long waves travel at up to 5.1 km/s. Another branch, with little or no gap, reaches 12 km/s, by the same theory in our own scripts. The second is taken as the magnons' speed.", "With the same couplings, quantum spins that all had one S would have mean-field and Curie–Weiss temperatures (S + 1)/S times as large as these classical ones. But the model's moments differ in size, and if the real spins do too, no such factor holds."]}, "run_times": {"this_property": ["r²SCAN+U single point, 7 runs (spin-polarised): from 15 s to 75 s (both of those: 20 atoms, 4×4×4 k-mesh) on 4 vCPUs (AMD EPYC), summing to 3.6 min.", "r²SCAN+U single point, 16 runs (40 atoms, spin-polarised): from 14 s (3×3×3 k-mesh) to 5.3 min (30 k-points) on 16 vCPUs (AMD EPYC), summing to 23 min.", "UppASD, classical Heisenberg Monte Carlo temperature scan with the model's ground state and spin waves (14 spins and 180 couplings per cell, supercells of some thousands of spins): 27 s on 16 vCPUs (AMD EPYC).", "Together these used 6.6 vCPU-hours."]}}